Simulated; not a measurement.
{"formula": "CsGa3", "space_group": "I-4m2", "property": "Seebeck coefficient against doping and temperature", "of": {"carriers": "electrons"}, "method": {"name": "Boltzmann equation at a constant relaxation time, on HSE06's bands with spin–orbit coupling, as our own script fitted them to its levels and r²SCAN's", "program": "The DFT code and BoltzTraP2 26.3.1", "known_error": "In our tests on 16 doped crystals with gaps under 1 eV in r²SCAN, it missed 66 measured coefficients by 20 μV/K in the median, and nine in ten by under 70."}, "notes": ["BoltzTraP2 interpolated the bands from 627 k-points that symmetry leaves distinct, and misses further points near the edges by about 3 meV.", "Each mass is that of one parabolic band with as many electrons and the same conductivity or Seebeck coefficient. Those are of the electrons alone, and count the undoped crystal's own among them.", "The values without an axis are for grains of all orientations side by side.", "While one sign of carrier conducts, the coefficient depends on how the relaxation time changes with energy, and not on its length. The second set of values has scattering in proportion to the density of states, which in doped crystals missed measurements by more, nearly always falling short, and sometimes had the wrong sign.", "Doping only moves the Fermi level in the static crystal's bands, which is crude at 10²¹ per cm³. Phonon drag and polarons are left out, and whether the crystal can be so doped or so heated isn't calculated."], "caution": "Some of these results are doubtful; see the notes after them.", "structure": {"cell": {"a": 6.396, "c": 15.265}, "sites": [["Cs", "2a", 0, 0, 0], ["Cs", "4f", 0, 0.5, 0.1274], ["Ga", "2b", 0, 0, 0.5], ["Ga", "8i", 0.2091, 0, 0.2253], ["Ga", "8i", 0.3077, 0, 0.389]], "relaxed_in": "r²SCAN", "starting_structure": "a calculated one from the Materials Project"}, "values": {"net_doping_per_cm3": [1e+18, 1e+19, 1e+20, 1e+21], "seebeck_coefficient_microvolt_per_K": {"300 K": [-442, -250, -102, -30], "600 K": [-99, -334, -175, -66], "900 K": [36, -103, -220, -94]}, "seebeck_coefficient_with_scattering_by_density_of_states_microvolt_per_K": {"300 K": [-366, -178, -48, -16], "600 K": [-252, -269, -109, -18], "900 K": [-116, -183, -152, -28]}, "seebeck_coefficient_by_axis_microvolt_per_K": {"a": {"300 K": [-440, -249, -100, -29], "600 K": [-57, -329, -174, -66], "900 K": [73, -70, -218, -95]}, "c": {"300 K": [-446, -256, -109, -32], "600 K": [-307, -351, -178, -66], "900 K": [-180, -257, -225, -92]}}, "conductivity_over_relaxation_time_1e18_per_ohm_m_s": {"300 K": [0.12, 1.2, 9.4, 56], "600 K": [0.26, 0.96, 8.4, 57], "900 K": [1.7, 1.9, 7.6, 55]}, "conductivity_over_relaxation_time_by_axis_1e18_per_ohm_m_s": {"a": {"300 K": [0.14, 1.4, 11, 67], "600 K": [0.32, 1.1, 9.8, 67], "900 K": [2.2, 2.3, 8.9, 65]}, "c": {"300 K": [0.073, 0.71, 6.2, 34], "600 K": [0.13, 0.61, 5.6, 36], "900 K": [0.77, 0.99, 5.0, 35]}}, "undoped_seebeck_coefficient_microvolt_per_K": {"300 K": 144, "600 K": 93, "900 K": 53}, "undoped_seebeck_coefficient_with_scattering_by_density_of_states_microvolt_per_K": {"300 K": -246, "600 K": -143, "900 K": -105}, "undoped_seebeck_coefficient_by_axis_microvolt_per_K": {"a": {"300 K": 208, "600 K": 138, "900 K": 90}, "c": {"300 K": -257, "600 K": -173, "900 K": -168}}, "undoped_conductivity_over_relaxation_time_1e18_per_ohm_m_s": {"300 K": 0.0013, "600 K": 0.25, "900 K": 1.7}, "undoped_conductivity_over_relaxation_time_by_axis_1e18_per_ohm_m_s": {"a": {"300 K": 0.0017, "600 K": 0.32, "900 K": 2.2}, "c": {"300 K": 0.00056, "600 K": 0.11, "900 K": 0.76}}, "undoped_carriers_of_each_sign_per_cm3": {"300 K": 4900000000000000.0, "600 K": 1.2e+18, "900 K": 1e+19}, "fermi_level_above_the_conduction_band_bottom_eV": {"300 K": [-0.06, 0.0, 0.1, 0.35], "600 K": [-0.17, -0.08, 0.07, 0.34], "900 K": [-0.17, -0.14, 0.02, 0.32]}, "conductivity_mass_in_electron_masses": {"300 K": [0.24, 0.24, 0.3, 0.5], "600 K": [0.3, 0.3, 0.34, 0.5], "900 K": [0.36, 0.36, 0.38, 0.51]}, "seebeck_mass_in_electron_masses": {"300 K": [0.67, 0.68, 0.79, 0.99], "600 K": [0.77, 0.78, 0.83, 1.1], "900 K": [0.86, 0.86, 0.89, 1.1]}, "highest_power_factor_over_relaxation_time_1e10_W_per_m_K2_s": {"300 K": 10, "600 K": 26, "900 K": 49}, "doping_at_that_power_factor_per_cm3": {"300 K": 7e+19, "600 K": 2e+20, "900 K": 1e+21}, "seebeck_coefficient_at_that_power_factor_microvolt_per_K": {"300 K": -123, "600 K": -142, "900 K": -94}, "with_a_coefficient_of_at_least_100_microvolt_per_K": {"highest_power_factor_over_relaxation_time_1e10_W_per_m_K2_s": {"900 K": 49}, "doping_at_that_power_factor_per_cm3": {"900 K": 9e+20}, "seebeck_coefficient_at_that_power_factor_microvolt_per_K": {"900 K": -100}}, "gap_of_these_bands_eV": 0.43}, "ground_state": {"method": "r²SCAN", "program": "dft", "energy_above_hull_meV_per_atom": 0, "magnetic_order": "none"}, "notes_on_the_results": {"notes": ["The bands are r²SCAN's, corrected by a fit to HSE06's own levels at 35 k-points. Near the edges the fit misses a point that is left out of it by about 7 meV, on average.", "The bands have a gap of 0.43 eV, against a gap of 0.30 eV in r²SCAN with spin–orbit coupling.", "Within 0.3 eV of their bottom, the conduction bands have minima at the zone-boundary point k = (0, 0, 1) (one valley), at a point near k = (0.4, 0.4, 1) (4 valleys) and at Γ (one valley, 0.08 eV higher). Here k is in the reciprocal axes of the conventional cell. Valleys with a barrier of under 15 meV between them count as one.", "The undoped crystal's own electrons and holes change the coefficient by 10 μV/K or more up to 10¹⁹ per cm³ at 600 K and up to 10²⁰ at 900 K, and the second set's often at heavier doping and lower temperature too. Those values, of which some even have their sign reversed, hang on the gap, and on giving electrons and holes the same relaxation time.", "The undoped values hang on the gap, and the coefficient above all on the assumption that electrons and holes have the same relaxation time. At 300, 600 and 900 K the two sets disagree even in its sign, so the bands alone don't settle it. At 300 K they hold only for a perfect crystal, since a real one's defects can outnumber so few carriers.", "The highest power factor is sought among the dopings of 10¹⁷ to 10²¹ per cm³ that give the coefficient the carriers' own sign, and leave the Fermi level within 0.5 eV of the gap. At 900 K it is still rising at one of those limits. At 900 K its coefficient is under 100 μV/K in size, so the carriers' own conduction of heat would leave a poor thermoelectric.", "The remaining notes are on the crystal's structure and ground state.", "In r²SCAN, a gap as narrow as this crystal's is often half the real one, or less."]}, "run_times": {"this_property": ["r²SCAN+SOC single point with band energies, 12 runs (12 atoms, 75 k-points): from 16 s (bands at 5 k-points) to 84 s (bands at 87 k-points) on 16 vCPUs (Intel Xeon), summing to 10 min.", "Gaussian-process model of a hybrid's correction to the bands, 3 runs: 3 s each on 4 vCPUs (AMD EPYC), summing to 9 s.", "HSE06+SOC single point with band energies, 3 runs (12 atoms, 16 k-points, light settings): from 96 s to 5.3 min (both of those: bands at 9 k-points) on 16 vCPUs, summing to 12 min.", "BoltzTraP2, band interpolation and Boltzmann transport (12 atoms, 18 bands, 627 irreducible k-points): 10 s on 4 vCPUs (AMD EPYC).", "BoltzTraP2, band interpolation and search for valleys (12 atoms, 18 bands, 627 irreducible k-points): 9 s on 4 vCPUs (AMD EPYC).", "Together these used 5.9 vCPU-hours."]}}